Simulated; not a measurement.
{"formula": "Rb2PdPu3O12", "space_group": "R-3", "property": "Bader charges", "method": {"name": "r²SCAN+U (U = 1 eV on Pu), with Bader's analysis of the density", "program": "our DFT code", "known_error": "In our tests on over 100 crystals, our DFT code's and VASP's mean charges of an element differed by 0.01 e in the median, and by about 0.3 e at most, in perchlorates, where our DFT code's match a calculation with all the electrons."}, "notes": ["Sites are numbered by element in the order of the structure's list, and are given only where an element's atoms differ by 0.05 e or more.", "A Bader charge is not an oxidation state: in a salt it's usually smaller, and in an alloy it also counts how the atoms share the space.", "Our own script averages the atoms' charges, and gives any maximum of the density on a bond between two like atoms of a non-metal or metalloid to those atoms.", "The values leave out spin–orbit coupling.", "The remaining notes are on the crystal's structure and ground state.", "An order of f orbitals can distort a crystal far more here than it really does.", "With spin–orbit coupling a gap in r²SCAN+U is usually too narrow, so it needn't be nearer the real one than the gap without.", "r²SCAN+U can choose the wrong magnetic order, or give one to a crystal that really has none."], "caution": "The crystal's structure or ground state is in some doubt; see the notes after the results.", "values": {"mean_charges_e": {"Rb": 0.93, "Pd": 1.6, "Pu": 2.7, "O": -0.96}, "charges_of_unlike_sites_e": {"O1": -1.01, "O2": -0.92}, "mean_basin_volumes_Å3": {"Rb": 31.4, "Pd": 10.9, "Pu": 14.2, "O": 16.2}}, "structure": {"cell": {"a": 7.868, "c": 17.69}, "sites": [["Rb", "6c", 0, 0, 0.3627], ["Pd", "3a", 0, 0, 0], ["Pu", "9d", 0.5, 0, 0.5], ["O", "18f", 0.08, 0.5144, 0.8605], ["O", "18f", 0.0874, 0.545, 0.607]], "relaxed_in": "r²SCAN+U (U = 1 eV on Pu)", "starting_structure": "a calculated one from the Alexandria database"}, "ground_state": {"method": "r²SCAN+U", "program": "our DFT code", "energy_above_hull_meV_per_atom": 103, "magnetic_order": "ferromagnetic"}, "notes_on_the_results": {"notes": ["The remaining notes are on the crystal's structure and ground state.", "The crystal's relaxation began in space group R-3m with 18 atoms in the primitive cell, and didn't keep that symmetry.", "The ground state's moments on plutonium are the spins alone, without the orbital moments that spin–orbit coupling brings. The real moments on plutonium, and their order, may be quite different, or they may vanish."]}, "run_times": {"this_property": ["Our DFT code, r²SCAN+U single point with Bader charges (18 atoms, 196 k-points, spin-polarised): 45 s on 16 vCPUs (Intel Xeon)."]}}